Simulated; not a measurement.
{"fragment": "SiH3F", "formula": "SiH3F", "face": "hexagonal MoSi₂(10-11)", "about": "Part of a network of reactions for the thermal atomic layer deposition of MoSi2 on itself. The slab was cut from the crystal at rev-vdW-DF2's lattice (a = 4.612, c = 6.600 Å), and is 6.8 Å thick, with its lowest 45% of atoms held and Si outermost. In rev-vdW-DF2 it had the lowest surface energy, by only 0.7%, of 24 endings of 6 low-index faces that aren't polar, each in its smallest cell, at chemical potentials midway between those of the film's equilibria with its two neighbouring solids. In rev-vdW-DF2's tests of this slab with Cl, CO and an adatom, a finer k-mesh than the energies' moved an energy of adsorption by up to 0.02 eV (1.5%), a wider cell (where the site was the same) by 0.02 eV (1.3%), and more held layers by 0.03 eV (2.0%), where the percentages are of those energies' mean size. The solid MoSi2 of a cycle's reactions is the usual form, against which this one's static energy is +0.028 eV an atom in rev-vdW-DF2. The film is taken to be this form of the crystal, though it may grow in another, or be amorphous.", "method": "Plane-wave PAW DFT. rev-vdW-DF2 made the structures and vibrations, from starts that learned potentials proposed, and r²SCAN+rVV10, optB88-vdW and RPBE are single points on those structures. optB88-vdW is close kin to rev-vdW-DF2, so their agreement shows little, and RPBE has no dispersion, so it binds large fragments too weakly. A star marks what is adsorbed. Each fragment is alone in its cell on a clean face, where a film that grows is crowded and rough. Energies are electronic, with no zero-point energy unless they say so. The slab is Mo18Si42, with its lowest 27 atoms held, in a cell of 1.07 nm² by 25 Å, with a dipole correction. Its k-mesh is 2×2 shifted for structures and 3×3 for energies, which are extrapolated from a Gaussian smearing of 0.2 eV. Each energy had a search for lower electronic states. rev-vdW-DF2's also tested for a magnet, and the other methods have spin only where it found one. Free molecules and solids were relaxed in rev-vdW-DF2 too, in cells and meshes of their own, and each method has one cutoff for them and the slab. Atoms count as bonded within 1.22 times the sum of their covalent radii plus 0.1 Å, and hollows of different stacking aren't told apart. Wavenumbers are with the slab held still, so by the reduced mass the stretch of a bond to one of its atoms is too low, by up to about half where that atom is much the lighter.", "search": "The learned potential PET-MAD relaxed 40 starts, which were made by bringing the free molecule down onto the face, so a form that lies behind a barrier isn't among them. It then tried 16 changes to the lowest. Another learned potential relaxed 96 more starts. DFT relaxed 5 of the proposed structures.", "known_errors": ["Against 9 binding energies of H, O and small molecules on Ru, Rh and Ir, derived from measurements, the mean absolute error was 0.33 eV (29% of the mean size) in rev-vdW-DF2, 0.49 (43%) in r²SCAN+rVV10, 0.33 (29%) in optB88-vdW and 0.29 (25%) in RPBE. In rev-vdW-DF2, all of them were too strong. RPBE's error is mostly that of NH₃ and two alkanes, which it binds too weakly or not at all. In rev-vdW-DF2, 7 differences between them of over 0.2 eV (0.61 on average) were 25% off, and 100% had the right sign. So rev-vdW-DF2 missed our pass mark (0.2 eV and 25%, with differences under 50% off and 85% right in sign). Trends between faces are barely tested. No measured case had a halogen, a precursor or a large ligand, or was on Mo or a compound.", "A random 75 early fragments were searched again, about three times as hard and from another seed. In rev-vdW-DF2 that found a state over 0.1 eV lower (3% of a mean formation energy) in 6 of them, by at most 0.8 eV. The larger ones among them had had about 50 to 65 starts on PET-MAD, where later ones have 112."], "adsorption_energy_eV": {"reaction": "SiH3F(g) → SiH3F*", "rev-vdW-DF2": -0.26, "r²SCAN+rVV10": -0.26, "optB88-vdW": -0.31, "RPBE": 0.1, "range": "0.41 eV, 176% of their mean size (0.05 eV without RPBE)", "signs": "differ, but only by RPBE's"}, "formation_energy_eV": {"reaction": "HF(g) + SiH4(g) → SiH3F* + H2(g)", "rev-vdW-DF2": -1.37, "r²SCAN+rVV10": -1.42, "optB88-vdW": -1.47, "RPBE": -0.87, "range": "0.60 eV, 47% of their mean size (0.10 eV without RPBE)", "signs": "agree"}, "desorption": {"about": "Whole, by detailed balance with an ideal gas, assuming that every collision sticks with no barrier, on 15 sites a nm². It may react sooner. The adsorbate's atoms vibrate harmonically on a rigid slab, with imaginary modes and those under 50 cm⁻¹ raised to that, which understates the entropy of what is loosely bound.", "°C": [200, 300, 400], "rev-vdW-DF2_zero_point_change_on_adsorbing_eV": 0.02, "free_energy_of_adsorption_at_10_Pa_eV": {"rev-vdW-DF2": [0.78, 0.98, 1.18], "r²SCAN+rVV10": [0.78, 0.98, 1.18], "optB88-vdW": [0.73, 0.94, 1.14]}, "log10_rate_constant_per_s": {"rev-vdW-DF2": [12.3, 12.6, 12.8], "r²SCAN+rVV10": [12.4, 12.7, 12.8], "optB88-vdW": [11.9, 12.2, 12.5], "range": [0.5, 0.5, 0.3]}, "unbound_at_this_structure_or_too_weakly_bound_for_a_rate_in": ["RPBE"]}, "in_rev-vdW-DF2": {"bonded": "no bond to the slab", "bonds_to_the_slab_Å": "none, and the nearest contact is 2.82 Å", "own_bonds_Å": {"F1–Si2": 1.61, "Si2–H3": 1.49, "Si2–H4": 1.49, "Si2–H5": 1.5}, "bader_charge_e": -0.03, "bader_charges_e": {"F1": -0.85, "Si2": 2.81, "H3": -0.67, "H4": -0.66, "H5": -0.67}, "work_function_eV": {"clean": 5.07, "with_it": 5.41}, "largest_move_of_a_slab_atom_Å": 0.01, "wavenumbers_cm-1": "20 27 52 76 85 123 702 711 834 901 911 924 2119 2166 2187", "structure_Å": "F1 0.00 0.00 4.39; Si2 -0.29 0.36 2.85; H3 -0.82 -0.86 2.18; H4 -1.25 1.49 2.79; H5 1.01 0.75 2.22"}, "run_times": ["a search for a fragment's poses with the learned potential PET-MAD (65 atoms): 157 s on 16 vCPUs (AMD EPYC).", "relaxations with a learned potential, and not DFT (65 atoms): 13 s on one shared H100.", "rev-vdW-DF2 relaxation of a slab, 6 runs (60 to 65 atoms): 35 to 248 s each on 16 vCPUs (AMD EPYC, Intel Xeon).", "rev-vdW-DF2 single point on a slab, with a search for lower electronic states, 3 runs (60 to 65 atoms): 21 to 188 s each on 16 vCPUs (AMD EPYC, Intel Xeon).", "r²SCAN+rVV10 single point on a slab, with a search for lower electronic states, 2 runs (60 to 65 atoms): 94 to 100 s each on 16 vCPUs (Intel Xeon).", "optB88-vdW single point on a slab, with a search for lower electronic states, 2 runs (60 to 65 atoms): 38 to 39 s each on 16 vCPUs (Intel Xeon).", "RPBE single point on a slab, with a search for lower electronic states, 2 runs (60 to 65 atoms): 33 to 42 s each on 16 vCPUs (Intel Xeon).", "rev-vdW-DF2 force constants of an adsorbate by finite differences in the DFT code (65 atoms): 373 s on 16 vCPUs (Intel Xeon)."]}